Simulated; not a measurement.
{"what": "The passage of one He atom from the gas through monolayer 1H-MoS₂ with two S vacancies, one in each face and as close as they can be.", "series": ["Gases through monolayer 1H-MoS₂ with two S vacancies, one in each face and as close as they can be (the gas changes)", "He through openings in monolayer 1H-MoS₂ (the opening changes)", "He through sheets with two chalcogen vacancies, one in each face and as close as they can be (the sheet changes)"], "method": "Plane-wave PAW DFT in VASP 6.6.1, with Gaussian smearing of 0.01 eV, and a correction of the energy for the cell's dipole. Structures, and every value that names no other method, are from r²SCAN+rVV10 on Γ alone, at its own lattice constant. Structures, paths and vibrations are on quicker settings (450 eV, coarser grids and softer datasets), and the values under energies are single points at 500 eV. At each minimum and top the next lower total moment was tried too. So was the next higher, if the free guest and the empty sheet have that much, if moments were opposed, or if the gap for turning a spin was under 1.2 eV. Where a low-lying state had two or more unpaired electrons on separate atoms, one start with those opposed was tried as well. The values of HSE06+D3(BJ), rev-vdW-DF2, RPBE+D3(0) are single points at those structures, from r²SCAN+rVV10's lowest spin state and any of another total within 0.4 eV, and not their own minima or saddles. HSE06's coarse exchange grid moves a helium atom's energy with its place, so each of its values counts from the lone atom at that same place. D3 is added by the library dftd3, with no three-body term. Each value under energies includes the change that r²SCAN+rVV10 gave on a shifted 2×2 k-mesh. The periodic cell is neutral, with one guest, and the sheet free-standing, with no substrate or field. Spin is collinear, with no spin–orbit coupling. Energies are static, with no zero-point or thermal terms, except where they say so.", "search": "The learned potential PET-MAD-S 1.6 proposed the structures. It relaxed the gas from 36 random places and turns within the sheet, each at a fixed height and within 2.0 Å of the defect's middle, and from ten above it. From 5 of the lowest of those in which the gas and the sheet stayed whole, it pulled the gas out to both sides, which gave 5 whole ways through. r²SCAN+rVV10 followed the lowest from end to end, by our own optimiser: each image was relaxed across the path, with a spring to its proposed place, and the saddles of any highest humps were then converged with no spring. A saddle's order was tested only in the gas's own vibrations. Minima were relaxed in r²SCAN+rVV10 with every atom free and the cell fixed. No way was tried on which the gas comes out in pieces or changes atoms with the sheet, and reactions weren't searched for, so a lower route or minimum may exist.", "lab_check": "This kind missed four of its five marks against measurements, in r²SCAN+rVV10, one of them only for want of two rates. The barriers out of bilayer silica's cage for Ar, Kr and Xe are 1% under, 11% over and 22% over those that we infer from release temperatures on Ru (Zhong et al., Adv. Funct. Mater. 29, 1806583), so their rise from Ar to Xe is 57% too steep. Ten wells on graphene are 19% deeper in all than values scaled from graphite's, and neon's twice as deep. Three wells' heights are within 4%. Of twelve measured limits on rates through perfect sheets, ten are met, and for two we have no rate. We found no measured barrier for a known vacancy, boundary or hole, so those are unchecked.", "known_errors": "The search can miss a lower path or minimum. Eight random cases were searched again, harder and from another seed: seven gave the same within 2 meV, and one a top 16% higher. In cells 1.8 times as large, three cases on graphene and h-BN had tops and wells within 7%. The other functionals are at the main one's lattice constant, so part of their spread is strain. In graphene and h-BN, RPBE gains about 0.8 eV for each Å by which the sheet's bonds lengthen in all, which can be most of a low barrier, and rev-vdW-DF2 a third of that. On the chalcogenides that turns the relaxations' noise into up to 0.01 eV, or all of helium's well. ", "definitions": "Energies count from the free, relaxed gas and the empty sheet, unless they say otherwise. The path runs from above the sheet to below it. A height is that of the gas's centre of mass over the sheet's middle plane, as that lies about the opening. A well is a minimum in which the gas is whole, and none of its atoms lies within 1.2 times their covalent radii's sum of one of the sheet's. A minimum that fails that test counts as bonded, but for a noble gas's. The energy that is simply called the well's is that of the lowest before the path's first hump, or where the faces are alike, of any deeper one after its last, whose mirror image would come first. One within the opening is any between the first and last humps, and can lie outside the sheet. The contacts are the shortest, and the tightest for the atoms' covalent radii, and needn't be whole shells. An element's widening is the mean move, away from the gas and within the sheet's plane, of its atom that is nearest to the gas and any up to 0.3 Å further.", "empty_sheet": {"cell": "Mo27S52", "lattice_constant_A": 3.176, "faces_are_alike": true, "widest_straight_channel_radius_to_the_nuclei_A": 1.73, "cell_moment_muB": 0, "gap_between_the_cells_levels_at_Γ_eV": {"r²SCAN+rVV10": 1.19, "HSE06+D3(BJ)": 1.69}, "about": "It was relaxed from the lowest form that an earlier search, in our DFT code, had found from starts near the plain cut. One whose atoms have hopped to other sites could be lower.", "largest_move_as_the_opening_relaxed_A": 0.19}, "free_gas": {"moment_muB": 0}, "energies": {"top_over_the_free_gas_eV": {"r²SCAN+rVV10": 4.02, "HSE06+D3(BJ)": 3.96, "rev-vdW-DF2": 3.98, "RPBE+D3(0)": 4.21}, "well_over_the_free_gas_eV": {"r²SCAN+rVV10": -0.021, "HSE06+D3(BJ)": -0.038, "rev-vdW-DF2": -0.025, "RPBE+D3(0)": -0.03}, "top_over_the_well_eV": {"r²SCAN+rVV10": 4.04, "HSE06+D3(BJ)": 4.0, "rev-vdW-DF2": 4.01, "RPBE+D3(0)": 4.24}}, "agreement": {"top_over_the_free_gas": "The 4 functionals span 0.25 eV (6% of r²SCAN+rVV10's value), and agree on the sign.", "well_over_the_free_gas": "The 4 functionals span 0.017 eV (81% of r²SCAN+rVV10's value), and agree on the sign."}, "the_gas's_vibrations_per_cm": {"about": "Harmonic, with the sheet held still, and negative where imaginary. Those under about 100 are within the noise.", "at_the_top": [573, 1053], "along_the_path": -215}, "what_zero_point_energy_would_add_to_the_top_eV": 0.101, "rates": {"about": "Passages a second through one opening, from the gas at 1 bar, by harmonic transition-state theory with no tunnelling: the prefactor times exp(−top/kT). The prefactor has the ideal gas's free energy, and its vibrations and zero-point energy, free and at the top, with the sheet held still and soft or imaginary modes taken as at least 50 cm⁻¹. It counts one saddle, however many alike there are, and assumes that the opening is empty, so it's rough, by a factor of ten or more. A method whose rate would exceed that at which the gas arrives at the channel is left out.", "at_25_C": {"the_gas's_entropy_J_per_mol_K": 126, "log10_of_arrivals_per_s": 8.9, "log10_of_the_prefactor_per_s": 5.6, "log10_of_the_rate_per_s": {"r²SCAN+rVV10": -62.3, "HSE06+D3(BJ)": -61.3, "rev-vdW-DF2": -61.7, "RPBE+D3(0)": -65.5}, "spread_in_decades": 4.2}, "at_400_C": {"the_gas's_entropy_J_per_mol_K": 143, "log10_of_arrivals_per_s": 8.7, "log10_of_the_prefactor_per_s": 6.2, "log10_of_the_rate_per_s": {"r²SCAN+rVV10": -23.9, "HSE06+D3(BJ)": -23.4, "rev-vdW-DF2": -23.6, "RPBE+D3(0)": -25.3}, "spread_in_decades": 1.9}}, "well_before_the_top": {"height_A": 3.9, "from_the_axis_A": 0.06, "closest_contacts_A": ["He to Mo 4.21", "He to Mo 4.23", "He to Mo 4.25", "He to S 3.80", "He to S 3.82", "He to S 3.82"], "bader_charge_e": -0.01, "largest_move_of_a_sheet_atom_A": 0.0, "cell_moment_muB": 0, "gap_between_the_cells_levels_at_Γ_eV": {"r²SCAN+rVV10": 1.19, "HSE06+D3(BJ)": 1.68}}, "top_of_the_path": {"height_A": -0.01, "from_the_axis_A": 1.23, "closest_contacts_A": ["He to Mo 1.77", "He to Mo 1.84"], "bader_charge_e": -0.13, "widening_A": {"Mo": 0.33}, "largest_move_of_a_sheet_atom_A": 0.39, "sheet_bonds_opened": ["Mo–Mo from 2.84 to 3.48 Å"], "cell_moment_muB": 0, "gap_between_the_cells_levels_at_Γ_eV": {"r²SCAN+rVV10": 0.76, "HSE06+D3(BJ)": 1.22}, "energy_of_deforming_the_sheet_alone_eV": 1.43}, "path": {"about": "In r²SCAN+rVV10 on the quicker settings and the coarser mesh, with the smearing's entropy. Here energies count from the first image, in which the gas is already near the sheet, at about -0.01 eV from the free gas. The images include the saddles that were climbed. The others are only roughly relaxed, on springs, and can lie a few per cent over those. Of two humps that mirror each other only one was climbed. ", "images_height_A": [4.56, 4.01, 3.49, 3.21, 2.64, 2.11, 1.61, 1.1, 0.59, -0.01, -0.42, -0.91, -1.44, -1.95, -2.45, -2.99, -3.47, -4.01, -4.56], "images_eV": [0.0, -0.01, 0.0, 0.04, 0.26, 0.84, 1.75, 2.93, 3.74, 3.99, 3.9, 3.14, 2.08, 1.11, 0.41, 0.09, 0.01, -0.01, 0.0], "saddles": [{"height_A": -0.01, "eV": 3.99}]}, "structures": {"about": "Cartesian positions in Å, from r²SCAN+rVV10, of the guest and then of 24 of the sheet's atoms about its way.", "cell": [[14.29, 8.25, 0.0], [-14.29, 8.25, 0.0], [0.0, 0.0, 17.0]], "empty": ["Mo 3.12 -1.80 0.00", "Mo 1.42 0.82 0.00", "S 3.05 0.02 1.56", "S 3.05 0.02 -1.56", "Mo 4.72 0.92 0.00", "Mo -1.42 0.82 0.00", "Mo -3.15 3.62 0.00", "S -1.54 2.63 1.56", "S -1.54 2.63 -1.56", "Mo 0.00 3.60 0.00", "S 1.54 2.63 1.56", "S 1.54 2.63 -1.56", "S 0.00 5.46 1.55", "S 0.00 5.46 -1.55", "Mo 3.15 3.62 0.00", "Mo -3.12 -1.80 0.00", "S -1.51 -2.65 1.56", "S -1.51 -2.65 -1.56", "Mo 0.00 -1.64 0.00", "S 1.51 -2.65 1.56", "S 1.51 -2.65 -1.56", "Mo -4.72 0.92 0.00", "S -3.05 0.02 1.56", "S -3.05 0.02 -1.56"], "well_before_the_top": ["He 0.03 0.05 3.90", "Mo 3.12 -1.80 0.00", "Mo 1.42 0.82 0.00", "S 3.05 0.02 1.55", "S 3.05 0.02 -1.56", "Mo 4.72 0.92 0.00", "Mo -1.42 0.82 0.00", "Mo -3.15 3.62 0.00", "S -1.54 2.63 1.55", "S -1.54 2.63 -1.56", "Mo 0.00 3.60 0.00", "S 1.54 2.63 1.55", "S 1.54 2.63 -1.56", "S 0.00 5.46 1.55", "S 0.00 5.46 -1.55", "Mo 3.15 3.62 0.00", "Mo -3.12 -1.80 0.00", "S -1.51 -2.65 1.55", "S -1.51 -2.65 -1.56", "Mo 0.00 -1.64 0.00", "S 1.51 -2.65 1.55", "S 1.51 -2.65 -1.56", "Mo -4.72 0.92 0.00", "S -3.05 0.02 1.55", "S -3.05 0.02 -1.56"], "top_of_the_path": ["He -0.10 1.22 -0.01", "Mo 3.16 -1.78 0.00", "Mo 1.72 0.89 0.00", "S 3.20 0.01 1.59", "S 3.20 0.01 -1.59", "Mo 4.79 0.91 0.00", "Mo -1.75 0.62 0.00", "Mo -3.16 3.62 0.00", "S -1.53 2.60 1.50", "S -1.53 2.60 -1.51", "Mo 0.08 3.71 0.00", "S 1.62 2.72 1.56", "S 1.62 2.72 -1.56", "S 0.02 5.51 1.57", "S 0.02 5.51 -1.57", "Mo 3.21 3.67 0.00", "Mo -3.21 -1.86 0.00", "S -1.58 -2.68 1.57", "S -1.58 -2.68 -1.57", "Mo -0.13 -1.67 0.00", "S 1.49 -2.61 1.53", "S 1.49 -2.61 -1.53", "Mo -4.78 0.89 0.00", "S -3.23 -0.07 1.63", "S -3.24 -0.07 -1.63"]}, "run_times": ["r²SCAN+rVV10 relaxations of the perfect sheet's unit in VASP, at eight lattice constants (3 atoms): 1,317 s on 8 vCPUs (AMD EPYC).", "r²SCAN+rVV10 relaxation in VASP, with any trials of other spin states, 5 runs (79 to 80 atoms): 743 to 1,116 s each on 32 vCPUs (AMD EPYC, Intel Xeon).", "a search for resting places and paths, by the learned potential PET-MAD-S 1.6 (80 atoms): 328 s on 8 vCPUs (Intel Xeon).", "r²SCAN+rVV10 relaxation of one image across its path, in VASP, 19 runs (80 atoms): 413 to 1,752 s each on 16 vCPUs (AMD EPYC, Intel Xeon).", "r²SCAN+rVV10 search for a saddle in VASP, with the guest's vibrations and any trials of other spin states there (80 atoms): 2,225 s on 32 vCPUs (AMD EPYC).", "single points in VASP, with any trials of other spin states, by r²SCAN+rVV10, rev-vdW-DF2, RPBE+D3(0), 3 runs (79 to 80 atoms): 5,588 to 7,587 s each on 16 vCPUs (AMD EPYC).", "single points in VASP, with any trials of other spin states, by r²SCAN+rVV10, HSE06+D3(BJ), 3 runs (79 to 80 atoms): 3,960 to 9,311 s each on 32 vCPUs (AMD EPYC, Intel Xeon).", "single points in VASP, with any trials of other spin states, by r²SCAN+rVV10, HSE06+D3(BJ), 3 runs (1 atoms): 91 to 156 s each on 8 vCPUs (AMD EPYC).", "single points in VASP, with any trials of other spin states, by r²SCAN+rVV10 (79 atoms): 6,023 s on 16 vCPUs (AMD EPYC).", "single points in VASP, with any trials of other spin states, by r²SCAN+rVV10, rev-vdW-DF2, RPBE+D3(0) (1 atoms): 272 s on 8 vCPUs (AMD EPYC).", "single points in VASP, with any trials of other spin states, by r²SCAN+rVV10 (1 atoms): 49 s on 8 vCPUs (AMD EPYC)."]}